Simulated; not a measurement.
{"formula": "TiS", "space_group": "Pnma", "property": "plasma frequency and Fermi velocity", "method": {"name": "r²SCAN", "program": "The DFT code and BoltzTraP2 26.3.1", "known_error": "In our tests on 28 metals, its plasma frequencies missed the measured ones by 13% in the median and were mostly too high, most of all in the magnets Fe and FeSn, at 1.7 and 2.6 times the measured."}, "notes": ["BoltzTraP2 interpolated the bands from 720 irreducible k-points. The sums over the Fermi surface are at 300 K, without spin–orbit coupling. The plasma frequency is Drude's, unscreened. All electrons are taken to have one mean free path λ, which isn't calculated. Correlations that make electrons heavier are left out."], "values": {"plasma_frequency_eV": 2.26, "rms_fermi_velocity_1e5_m_per_s": 2.64, "resistivity_times_mean_free_path_1e-16_ohm_m2": 28.5, "lowest_plasma_frequency_eV": 1.81, "highest_plasma_frequency_eV": 2.54, "resistivity_times_mean_free_path_along_best_axis_1e-16_ohm_m2": 24.0, "resistivity_times_mean_free_path_along_worst_axis_1e-16_ohm_m2": 38.9}, "structure": {"cell": {"a": 6.22, "b": 3.322, "c": 5.88}, "sites": [["Ti", "4c", 0.0038, 0.25, 0.2047], ["S", "4c", 0.2271, 0.25, 0.5833]], "relaxed_in": "r²SCAN", "starting_structure": "a calculated one from the Open Quantum Materials Database"}, "ground_state": {"method": "r²SCAN", "program": "dft", "energy_above_hull_meV_per_atom": 59, "magnetic_order": "none"}, "notes_on_the_results": {"notes": ["The plasma frequency is 2.54 eV along a, 2.36 along b and 1.81 along c, with a root mean square of 2.26. On their own k-mesh, these sums have 0.43 states per eV and atom at the Fermi level.", "The resistivity times λ is 24.0 × 10⁻¹⁶ Ω m² along a, 26.3 along b and 38.9 along c, with a harmonic mean of 28.5.", "The remaining notes are on the crystal's structure and ground state.", "The crystal lies 59 meV per atom above another structure of this formula, one from the Materials Project in space group P-6m2."]}, "run_times": {"this_property": ["r²SCAN single point with band energies (8 atoms, 360 k-points, bands at 117 k-points): 17 s on 4 vCPUs (AMD EPYC).", "r²SCAN single point with band energies, 4 runs (8 atoms, 360 k-points): from 7 s (bands at 320 k-points) to 9 s (bands at 720 k-points) on 16 vCPUs (AMD EPYC), summing to 33 s.", "BoltzTraP2, band interpolation and Boltzmann transport, 3 runs (8 atoms, 6 bands): from 3 s (117 irreducible k-points) to 5 s (720 irreducible k-points) on 4 vCPUs (Intel Xeon), summing to 11 s.", "Together these used 11 vCPU-minutes."]}}